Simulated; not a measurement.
{"formula": "Ba2AgSbO6", "space_group": "I4/m", "property": "refractive index and optical absorption", "method": {"name": "r²SCAN by independent particles, moved to HSE06's gap, without excitons, local fields, phonons or spin–orbit coupling", "program": "dft", "known_error": "In our tests on 54 crystals with direct gaps over 1.2 eV, it missed the refractive index measured below the gap by 3% on average, while Abbe numbers were about a quarter too high, and absorption near the edge was often only half the measured."}, "notes": ["If p, d or f levels of Sb form a band edge, spin–orbit coupling mixes them, which can brighten a weak or forbidden transition, though not one that parity forbids.", "The onsets share the error of HSE06's gap. In our one test on a compound with trivalent Cu, Ag or Au, the mixed-valent AgO, HSE06's gap was a few tenths of an eV narrower than the measured one, though it often overstates other metals' gaps between d levels.", "Coordinates of k are in the reciprocal axes of the conventional cell.", "The remaining notes are on the crystal's structure and ground state.", "In our tests on oxides and fluorides of Cu or Ag that is beyond divalent, the gap in r²SCAN was typically 45 to 65% narrower than HSE06's, which may itself be too wide."], "caution": "Some of these results are doubtful; see the notes after them.", "values": {"refractive_index_at_long_wavelengths": 2.53, "electronic_permittivity": 6.41, "refractive_index_at_589_nm": 3.62, "refractive_index_at_589_nm_by_polarisation": {"across c": 3.8, "along c": 3.25}, "birefringence_at_long_wavelengths": 0.508, "birefringence_at_589_nm": 0.544, "abbe_number": null, "onset_of_direct_absorption_at_1_per_μm_eV": 2.04, "onset_above_band_gap_eV": 0.18, "onset_of_direct_absorption_at_10_per_μm_eV": 2.11, "direct_absorption_at_589_nm_per_μm": 8.9, "efficiency_of_an_ideal_solar_cell_0.5_μm_thick_by_direct_absorption_percent": 19.4}, "structure": {"cell": {"a": 5.629, "c": 9.213}, "sites": [["Ag", "2a", 0, 0, 0], ["Ba", "4d", 0, 0.5, 0.25], ["Sb", "2b", 0, 0, 0.5], ["O", "4e", 0, 0, 0.2896], ["O", "8h", 0.201, 0.2992, 0]], "relaxed_in": "r²SCAN", "starting_structure": "a calculated one from the Alexandria database"}, "ground_state": {"method": "r²SCAN", "program": "dft", "energy_above_hull_meV_per_atom": 28, "magnetic_order": "none"}, "notes_on_the_results": {"notes": ["Every transition is moved up by 0.95 eV, which makes the least direct gap 2.04 eV, as in HSE06. The band gap in HSE06 is 1.86 eV, and without phonons nothing is absorbed between the two.", "The transition across r²SCAN's least direct gap, at a point near k = (0.49, 0.27, 0.36), is weak: its Kane energy 2|p|²/m is 0.02 eV, as a mean over polarisations (0.01 across c and 0.03 along c). No transition at that point up to 3.0 eV higher has a mean Kane energy of 1 eV. But absorption is strong just above that gap, so the transition across the least direct gap doesn't describe the edge.", "The polarisations' onsets lie close together: their spread, from where one reaches 1 per μm to where all do, is 0.01 eV.", "Up to 9 eV, the mean ε₂, smoothed, has peaks of 9.7 at 2.7 eV, 8.1 at 3.5 eV and 4.2 at 8.4 eV.", "Light of 589 nm lies above the direct gap, so the index there is the real part of a complex one, which we haven't tested and which can change fast with the wavelength. The mean index rises by 0.5459 from 656 to 486 nm, for an Abbe number of 4.8, which doesn't count, since the crystal absorbs at or near those wavelengths.", "Sunlight (AM1.5G) offers 18.0 mA/cm² above the band gap of 1.86 eV, of which a film 500 nm thick on a mirror, with no reflection at its front, absorbs 13.6 by direct transitions. With only the radiative loss of a perfect absorber with that gap, a film's efficiency would be 19.4%.", "In hindsight, the test on AgO probably shows no error of HSE06's."]}, "run_times": {"this_property": ["HSE06 single point with band energies (10 atoms, 5×5×5 k-mesh, bands at 7 k-points): 24 s on 16 vCPUs (AMD EPYC).", "r²SCAN single point with independent-particle optics, 2 runs (10 atoms, 5×5×5 k-mesh): 12 s (1 k-point for the optics, 24 empty bands) and 2.7 min (42 empty bands) on 4 vCPUs (AMD EPYC).", "Together these used 18 vCPU-minutes."]}}